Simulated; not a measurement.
{"formula": "C5H10ErNO8", "space_group": "P2_1", "property": "band gap", "method": {"name": "HSE06, without phonons or spin–orbit coupling", "program": "our DFT code"}, "notes": ["Real 4f levels can lie within the gap, and absorb light below it.", "Coordinates of k are in the reciprocal axes of the conventional cell.", "The remaining notes are on the crystal's structure and ground state.", "Er is calculated as trivalent, with its 4f electrons held in the core, so their moment and levels are left out. Its PAW file is pslibrary's, regenerated with an added f projector that was set by agreement with VASP."], "structure": {"cell": {"a": 6.555, "b": 7.526, "c": 9.041, "beta": 100.54}, "sites": [["N", "2a", 0.158, -0.0062, 0.1934], ["H", "2a", 0.0654, 0.3958, 0.9852], ["H", "2a", 0.0907, 0.625, 0.9425], ["H", "2a", 0.0625, 0.7916, 0.433], ["H", "2a", 0.1638, 0.4581, 0.8221], ["H", "2a", 0.1582, 0.0558, 0.2967], ["H", "2a", 0.1718, 0.4011, 0.2697], ["H", "2a", 0.2112, 0.8646, 0.2153], ["H", "2a", 0.2574, 0.0578, 0.1348], ["H", "2a", 0.4186, 0.5914, 0.6051], ["H", "2a", 0.3963, 0.8201, 0.0324], ["Er", "2a", 0.3392, 0.0402, 0.7062], ["C", "2a", 0.0279, 0.7343, 0.5371], ["C", "2a", 0.056, 0.4932, 0.8955], ["C", "2a", 0.1511, 0.5437, 0.2457], ["C", "2a", 0.433, 0.4478, 0.5848], ["C", "2a", 0.4957, 0.2526, 0.0285], ["O", "2a", 0.0282, 0.1079, 0.7759], ["O", "2a", 0.112, 0.1164, 0.4756], ["O", "2a", 0.1279, 0.7892, 0.6597], ["O", "2a", 0.311, 0.6347, 0.2407], ["O", "2a", 0.3609, 0.3438, 0.6711], ["O", "2a", 0.3887, 0.1279, 0.9618], ["O", "2a", 0.4777, 0.9006, 0.5209], ["O", "2a", 0.4854, 0.3047, 0.1587]], "relaxed_in": "r²SCAN+rVV10", "starting_structure": "a measured one from the Crystallography Open Database"}, "values": {"band_gap_eV": 6.44, "gap_type": "direct", "valence_top_at": "zone-boundary point k = (0.5, 0, 0)", "conduction_bottom_at": "zone-boundary point k = (0.5, 0, 0)", "least_direct_gap_eV": 6.44}, "ground_state": {"method": "r²SCAN+rVV10", "program": "our DFT code", "energy_above_hull_meV_per_atom": 120, "band_gap_eV": 5.07, "magnetic_order_without_4f_moments": "none"}, "notes_on_the_results": {"notes": ["The valence bands are as high at the zone-boundary point k = (0.5, 0, −0.5), to within 0.01 eV."], "on_the_method": {"known_error": "In our tests on 19 crystals other than halides to which it gave over 6 eV, HSE06 missed the measured gap, mostly an edge of absorption, by 0.65 eV on average, and was usually too narrow."}}, "run_times": {"this_property": ["Our DFT code, HSE06 single point with band energies (50 atoms, 12 k-points, bands at 7 k-points): 5.1 min on 16 vCPUs (AMD EPYC)."]}}